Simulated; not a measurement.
{"formula": "ZnNi2O4", "space_group": "Cm", "property": "effective masses", "method": {"name": "r²SCAN+U without spin–orbit coupling or phonons, as the bare bands' conductivity masses, averaged over each edge's carriers at 300 K", "program": "The DFT code and BoltzTraP2 26.3.1"}, "notes": ["A carrier's mass is the harmonic mean over directions.", "The distance to the next band is the least at one k-point, among the states within 0.1 eV of the edge.", "A density-of-states mass is that of one band with both spins which would hold as many carriers.", "The moments are held in their order, which a real crystal may have lost at 300 K. Another order, even of nearly the same energy, can halve or double a heavy mass.", "These masses can depend strongly on the U, and with the same U two codes differed by a quarter in one of our tests. Real carriers in such a crystal may hop as small polarons, which are left out.", "Coordinates of k are in the reciprocal axes of the conventional cell.", "The remaining notes are on the crystal's structure and ground state.", "In our tests on oxides of divalent Mn or Ni, the gap in r²SCAN with a U was mostly too narrow, by up to 1.8 eV.", "r²SCAN+U can choose the wrong magnetic order, or give one to a crystal that really has none.", "With a U, an order of the d orbitals can distort a crystal far more than it really does."], "caution": "Some of these results are doubtful; see the notes after them.", "values": {"electron_mass_mₑ": 0.98, "electron_masses_by_direction_mₑ": {"at 2° from [101]": 0.84, "at 22° from [10−1]": 1.1, "along b": 1.1}, "electron_density_of_states_mass_mₑ": 1.0, "effective_density_of_conduction_states_at_300_K_per_cm3": 2.6e+19, "conduction_bottom_at": "zone-boundary point k = (0.5, 0.5, 0)", "distance_to_the_next_conduction_band_of_its_spin_eV": 0.21, "distance_to_the_conduction_bottom_of_the_other_spin_eV": 0.4, "hole_mass_mₑ": 3.2, "hole_masses_by_direction_mₑ": {"at 4° from the normal to the bc plane": 1.9, "along b": 3.8, "at 4° from c": 8.1}, "hole_density_of_states_mass_mₑ": 2.6, "effective_density_of_valence_states_at_300_K_per_cm3": 1.1e+20, "valence_top_at": "Γ", "distance_to_the_next_valence_band_of_its_spin_eV": 0.0, "distance_to_the_valence_top_of_the_other_spin_eV": 0.43}, "structure": {"cell": {"a": 10.026, "b": 5.784, "c": 14.337, "beta": 90.94}, "sites": [["Zn", "2a", 0, 0, 0], ["Zn", "2a", 0.0044, 0, 0.6166], ["Zn", "2a", 0.0142, 0, 0.2361], ["Zn", "2a", 0.3312, 0, 0.666], ["Zn", "2a", 0.6644, 0, 0.3338], ["Zn", "2a", 0.6727, 0, 0.9516], ["Ni", "2a", 0.1714, 0, 0.4496], ["Ni", "2a", 0.3392, 0, 0.2844], ["Ni", "2a", 0.3441, 0, 0.9043], ["Ni", "2a", 0.5077, 0, 0.1195], ["Ni", "2a", 0.6755, 0, 0.5702], ["Ni", "2a", 0.8398, 0, 0.7846], ["Ni", "4b", 0.0886, 0.2501, 0.7844], ["Ni", "4b", 0.2575, 0.2501, 0.119], ["Ni", "4b", 0.4204, 0.25, 0.45], ["O", "2a", 0.0176, 0, 0.3721], ["O", "2a", 0.153, 0, 0.7148], ["O", "2a", 0.1935, 0, 0.1876], ["O", "2a", 0.3245, 0, 0.5288], ["O", "2a", 0.3571, 0, 0.0399], ["O", "2a", 0.4848, 0, 0.3808], ["O", "2a", 0.5228, 0, 0.8546], ["O", "2a", 0.6611, 0, 0.1973], ["O", "2a", 0.6886, 0, 0.7058], ["O", "2a", 0.8221, 0, 0.05], ["O", "2a", 0.8538, 0, 0.5198], ["O", "2a", 0.9934, 0, 0.8635], ["O", "4b", 0.0847, 0.2288, 0.5202], ["O", "4b", 0.095, 0.273, 0.048], ["O", "4b", 0.2526, 0.2715, 0.8549], ["O", "4b", 0.2589, 0.2237, 0.3776], ["O", "4b", 0.4194, 0.2239, 0.1908], ["O", "4b", 0.4266, 0.2731, 0.7131]], "relaxed_in": "r²SCAN+U (U = 2.4 eV on Ni)", "starting_structure": "a calculated one from the Materials Project"}, "ground_state": {"method": "r²SCAN+U", "program": "dft", "energy_above_hull_meV_per_atom": 44, "magnetic_order": "ferrimagnetic"}, "notes_on_the_results": {"notes": ["The gap of these bands, 0.10 eV, is well under HSE06's, 1.20, but HSE06 can overstate the gaps of such compounds, so either may be the nearer.", "The real crystal may be a metal, without these band edges.", "The remaining notes are on the crystal's structure and ground state.", "The crystal's relaxation began in space group P3m1 with 42 atoms in the primitive cell, and didn't keep that symmetry.", "The crystal lies 44 meV per atom above another structure of this formula, one from the Materials Project in space group I4_1/a."], "on_the_method": {"known_error": "We have no test on magnets or on bands as narrow as its holes', whose masses depend strongly on the functional and the U, and whose real carriers often hop as small polarons."}}, "run_times": {"this_property": ["r²SCAN+U single point with band energies, 11 runs (42 atoms, 120 k-points, spin-polarised): from 91 s (bands at 1 k-point) to 4.2 min (bands at 160 k-points) on 16 vCPUs, summing to 29 min.", "BoltzTraP2, band interpolation and Boltzmann transport (42 atoms, 15 bands, 530 irreducible k-points): 24 s on 4 vCPUs (AMD EPYC).", "Together these used 7.7 vCPU-hours."]}}